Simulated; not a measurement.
{"formula": "SrFeF6", "space_group": "R-3m", "property": "orbital make-up of the electronic states", "method": {"name": "r²SCAN+U (U = 2.5 eV on Fe), with Löwdin's projections of the states", "program": "our DFT code", "known_error": "In our tests on eleven compounds of Cr to Ni, VASP's U, which acts on other orbitals than our DFT code's, gave the d states 1 to 9 points more of the valence edge, in one made the lowest empty state another band's, and moved the d states' centre up by up to 0.4 eV and the anion's p down by up to 0.6 in the five where those were compared, while another choice of orbitals often changes a share by 10 to 60% of itself."}, "notes": ["Our DFT code projects the states on free atoms' orbitals, made orthogonal by Löwdin's method, and our own script averages over energy, so counts and shares are approximate.", "A shell's centre is the mean energy of the middle 80% of its filled states, over all its element's atoms, and its marks are the means around their 10% and 90% points. Its count includes its share of the bonds, so a formally empty shell has one too.", "What a shell has below the lowest energy that is counted, as in the 2s bands of N, O and F, is left out, so its count can be short.", "Energies are from the Fermi level, and states are counted down to −12 eV. A shell may have gaps between its marks, so its centre is a mean and needn't be a level. Weight in a distant band can pull a mark far out, and the centre too.", "The U lowers the filled states of the shell that it acts on and raises the empty ones, so these figures depend on its size.", "Densities of states are of both spins, and are converged to about 5%, except beside narrow peaks and in dips. Those at the Fermi level are averaged over about 0.1 eV, so beside a steep edge they take in its tail.", "The rest of the states lies in shells that aren't named, such as most elements' outer s, or in no orbital, as between the atoms. Most metals' empty p shells aren't projected on, so their neighbours' counts and shares take in part of that weight.", "The empty d shell of Sr is projected on for the shares, and not for the counts.", "The d shell of Sr is wide enough to take in part of the neighbours' states, so its weight at the Fermi level can be too high.", "The remaining notes are on the crystal's structure and ground state.", "r²SCAN+U can choose the wrong magnetic order, or give one to a crystal that really has none."], "caution": "The crystal's structure or ground state is in some doubt; see the notes after the results.", "values": {"filled_shells": {"Fe 3d": {"electrons_per_atom": 5.4, "centre_eV": -6.05, "lower_mark_eV": -7.0, "upper_mark_eV": -2.1}, "F 2p": {"electrons_per_atom": 5.6, "centre_eV": -2.88, "lower_mark_eV": -4.9, "upper_mark_eV": -1.6}}, "states_at_the_fermi_level_per_eV_per_atom": 0.32, "mean_states_per_eV_per_atom_in_ranges_from_the_fermi_level": {"−1.5 to 0 eV": 0.21, "−0.3 to 0 eV": 0.34, "0 to 0.3 eV": 0.38, "0 to 1.5 eV": 0.083}, "shares_at_the_fermi_level_percent": {"F 2p": 67, "Fe 3d": 30, "Sr 4d": 1, "the rest": 2}, "states_at_the_fermi_level_per_eV_per_atom_of_its_element": {"Sr 4d": 0.019, "Fe 3d": 0.77, "F 2p": 0.29}}, "structure": {"cell": {"a": 7.169, "c": 6.764}, "sites": [["Sr", "3a", 0, 0, 0], ["Fe", "3b", 0, 0, 0.5], ["F", "18h", 0.1176, 0.8824, 0.6674]], "relaxed_in": "r²SCAN+U (U = 2.5 eV on Fe)", "starting_structure": "a calculated one, made by putting other elements into a structure from the Materials Project or the Crystallography Open Database and relaxing it with the learned potential PET-OMat"}, "ground_state": {"method": "r²SCAN+U", "program": "our DFT code", "energy_above_hull_meV_per_atom": 11, "magnetic_order": "ferromagnetic", "kind_of_order_is_decided_in_this_method": false}, "notes_on_the_results": {"notes": ["Within 1.5 eV of the Fermi level the density of states, per eV and atom and averaged over about 0.1 eV, is highest (1.07) at the lower end of that range. Within 1.5 eV of the Fermi level it is lowest (0.000) at +1.40 eV.", "The remaining notes are on the crystal's structure and ground state.", "The crystal lies 11 meV per atom above another structure of this formula, one built by analogy in space group P-1.", "The magnetic order is undecided, since the lowest states are too close to rank with confidence.", "The Fe ions lie on a symmetry axis and, by a rough count from the net moment, may have their d level partly filled. Uniform strains that split it led to no clearly lower state, but no run started from a Jahn–Teller distortion that alternates from ion to ion. So r²SCAN+U could have missed a gap that needs such a distortion, or an order of the orbitals or charges.", "The electrons with a U may settle in several states, and this is the lowest that a search found in this cell.", "The crystal comes out as a metal with its U, which suits insulators: a U favours moments, and an order of charges or orbitals that would open a gap can be missed."]}, "run_times": {"this_property": ["Our DFT code, r²SCAN+U single point with density of states, 2 runs (8 atoms, 8×8×8 k-mesh, 14×14×14 k-mesh for the density of states, spin-polarised): 20 to 21 s each on 16 vCPUs (AMD EPYC).", "Of these, the runs added for the analysis of the shells (methods run: r²SCAN+U) used 5.3 vCPU-minutes.", "Of these, the runs added for the analysis of the Fermi level (methods run: r²SCAN+U) used 5.6 vCPU-minutes.", "A calculation may also rest on runs that weren't added for it."]}}